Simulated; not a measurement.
{"property": "capture of carriers at a defect's level", "host": "zinc-blende GaAs", "formula": "GaAs", "space_group": "F-43m", "defect": "Ni on a site of Ga", "symbol": "Ni_Ga", "level": "(-1/-2)", "series": ["Capture at the levels of Ni_Ga in zinc-blende GaAs", "Capture at the (-1/-2) level of Ni_Ga in zinc-blende GaAs, alone and with a neighbouring defect", "Capture at the (-1/-2) level of defects on a site of Ga in zinc-blende GaAs", "Capture at the (-1/-2) level of Ni on a cation's site, in several hosts"], "method": "Every value is calculated by DFT, and not measured, in our plane-wave PAW DFT code. Each is under its method's name: the screened hybrid HSE06; DD-r²SCAN, which is r²SCAN with a share of 1/ε∞ = 0.086 of unscreened exact exchange; the middle-range hybrid HISS; or plain r²SCAN, whose gap is too narrow. The cell has 216 sites, on r²SCAN's lattice, with one mean-value k-point and smooth cutoffs centred on 360 eV (HSE06 and HISS) and 480 eV (DD-r²SCAN and r²SCAN). The defect's runs and the band edges take large frozen cores for As. Each charge's start came from a search of many sites, shapes and spins in r²SCAN and HSE06. HSE06 relaxed those starts. To find two states that a downhill path joins, one charge's structure is then given the other charge and relaxed. Each method relaxed both states at those spins, and followed each along the line through the minima, with closed shells kept unpolarised. Lower electronic states were searched for at both minima's structures, and not at the other points. The points take a looser SCF tolerance than the default, which moved a test's energy by under 0.2 meV. Where the carrier leaves its orbital on the defect, the difference of the two curves is extended as a straight line. Levels have Kumagai and Oba's correction (Phys. Rev. B 89, 195205), and count from that method's own band edges. The ions beyond the cell are added, as a second vibration that a point charge displaces, to the relaxation energies, Huang–Rhys factors, light, barriers and cross-sections. Cross-sections follow Alkauskas, Yan and Van de Walle (Phys. Rev. B 90, 075202), on each method's anharmonic curves. All take HSE06's electron–phonon coupling with the bands within 26 meV of the edge, uncorrected for the cell's charge, and a point charge's Sommerfeld factor at HSE06's harmonic mean mass. That analysis is by our own code. There is no spin–orbit coupling, dispersion term, vibrational entropy or narrowing of the gap by vibrations.", "lab_check": {"result": "This kind missed most of the marks that were set before it was compared with measurements. Only its levels passed. The figures are HSE06's, mostly for Si, Ge and GaN, and no gate oxide or silicon nitride was checked.", "levels": "Passed in HSE06 and DD-r²SCAN, and missed in the other two. 55 of 57 were found, and missed by 0.13 eV on average (10% of the gap), and by up to 0.67. DD-r²SCAN's missed by 0.13, HISS's by 0.18 and r²SCAN's by 0.28. Differences within a host missed by 0.14 eV, which is 90% of their mean size, though those over 0.2 eV had the right sign in 93% of pairs. The only three in oxides (Ga₂O₃ and ZnO) were all about 0.4 eV too shallow (34 to 71% of their depth). HSE06's gaps of GaN and AlN are 8% too narrow, and the other hybrids' 5 to 16% too wide. Oxides' gaps may be further off.", "relaxation_energies": "Missed. 20 were too large by 0.17 eV on average (53% of the measured mean), as an offset and not a factor, and the other hybrids' were larger still. In GaN about 0.07 eV of that comes from how the measured ones are defined. Changes within a host were good to 28%, and those over 0.1 eV had the right sign in 96% of pairs. Ten phonon energies were 37% too low, largely as they leave out the ions beyond the cell.", "light": "Missed. All 16 energies were too low, by 0.45 eV on average (17%; DD-r²SCAN's missed by 12% and HISS's by 11%) and by up to 1.3 in ZnO, though changes over 0.2 eV within a host all had the right sign. Ten widths in GaN were within 11% on average, but their order was unreliable.", "cross_sections": "Missed badly. 30 of 44 got a value. The 16 that release under three times their relaxation energy were off by a median factor of 10, and by up to 10⁵. The other 14 were off by a median factor of about 6,000, and by up to 10¹⁰ or more, nearly all too low, as were all 7 at attractive centres.", "barriers": "Missed. The cross-sections' own had a value for only 11, which missed by 0.02 eV on average, or as much as their size. Of the 16 classical barriers on the curves, 8 were under 0.1 eV, and the rest were 0.12 to 2.3 eV. So a high barrier or a small cross-section here doesn't show that the real capture is slow."}, "known_error": "A random sample, of 69 levels of 25 defects, was repeated in HSE06 in a cell about twice as large, at one k-point. In gaps over 2 eV the levels moved by 0.3% of the gap on average, the relaxation energies by 1.5% of their mean and the barriers by 5% of theirs. In narrower gaps those were 1.3%, 7% and 27%, the last mostly in a few cases. Cross-sections typically moved under twofold, but at worst by over 10⁵ (in Ge). By the later, fuller set of those repeats, about one in nine distances between the minima, and one in seven Huang–Rhys factors, moved by 10% or more. Searching 26 crossings in all coordinates changed their barriers by about 20% of their mean, and lowered 5 by over 0.1 eV. In a small cell, VASP's HSE06 repeated 172 sums of the two relaxation energies to 0.3% of their mean in the wider gaps, and to 0.5% in the narrower. In one more it ended in another electronic state, and was 55% higher. A barrier that rests on an extended curve is rough. Searching 47 defects again, with three times the random moves, found a state that was over 0.1 eV lower at 5 of their 154 stable charges (3%), all in oxides.", "definitions": "Q is the mass-weighted distance along the straight line from the higher charge's minimum (x = 0) to the lower's (x = 1). A charge's relaxation energy is its energy at the other's structure above its own minimum. Its phonon energy is from the cell's curvature along Q about that minimum, and its Huang–Rhys factor counts the phonons in its relaxation. A barrier on the curves is the least classical energy at which the two states meet, with the carrier at its band's edge. Tunnelling or a crossing off the line can make a real activation energy far lower, and a repulsive centre's field adds to it. Marcus's is (released − λ)²/4λ, for the mean relaxation energy λ, where the two are within twofold. A capture is inverted if it releases more than the final charge's relaxation energy. Light's energies are vertical ones, between the level and that band's edge. They're given where they lie in the gap and both charges keep the carrier on the defect, and don't show that it glows. A width is at half height, for a Gaussian. It takes one vibration along the line for all those in the cell, and so is narrower than they would give wherever soft and stiff ones both take part. A cross-section is for direct capture by many phonons alone, into one final structure, and is the coefficient over √(3kT/m), with the density-of-states mass. It leaves out capture through excited or hydrogen-like states, other vibrations, Auger capture and light, so a real one can be far larger. The carrier is taken to be in its band, though many oxides trap holes by themselves. A host's atom between the sites, with an empty site beside it, has sometimes just swung aside by about 1 Å, with its bonds whole. A small v is a vacancy.", "notes_with_values_in_HSE06_unless_they_name_another_method": ["Some of these results are doubtful; see the notes after them."], "band_gap_eV": {"HSE06": 1.35, "DD-r²SCAN": 1.35, "HISS": 1.72, "r²SCAN": 0.96}, "level_above_valence_band_eV": {"HSE06": 1.26, "DD-r²SCAN": 1.33, "HISS": 1.41, "r²SCAN": 1.07}, "distance_between_the_minima_u½Å": {"HSE06": 2.32, "DD-r²SCAN": 2.3, "HISS": 2.08, "r²SCAN": 2.3}, "longest_move_of_an_atom_Å": {"HSE06": 0.12, "DD-r²SCAN": 0.12, "HISS": 0.12, "r²SCAN": 0.11}, "part_of_each_relaxation_energy_from_ions_beyond_the_cell_eV": 0.01, "states": [{"charge": -1, "net_spin_μB": 2, "structure_in_HSE06": "One Ni lies on a 4-fold site of Ga, with 4 As at 2.40 Å.", "relaxation_energy_eV": {"HSE06": 0.14, "DD-r²SCAN": 0.14, "HISS": 0.14, "r²SCAN": 0.13}, "phonon_energy_meV": {"HSE06": 14, "DD-r²SCAN": 14, "HISS": 16, "r²SCAN": 14}, "Huang_Rhys_factor": {"HSE06": 9.5, "DD-r²SCAN": 9.4, "HISS": 8.6, "r²SCAN": 8.9}}, {"charge": -2, "net_spin_μB": 1, "structure_in_HSE06": "One Ni lies on a 4-fold site of Ga, with 4 As at 2.35 to 2.39 Å.", "relaxation_energy_eV": {"HSE06": 0.13, "DD-r²SCAN": 0.13, "HISS": 0.13, "r²SCAN": 0.12}, "phonon_energy_meV": {"HSE06": 13, "DD-r²SCAN": 14, "HISS": 15, "r²SCAN": 13}, "Huang_Rhys_factor": {"HSE06": 8.9, "DD-r²SCAN": 9.0, "HISS": 8.1, "r²SCAN": 8.6}}], "electron_capture": {"reaction": "Ni_Ga(-1) + e⁻ → Ni_Ga(-2)", "centre": "repulsive", "energy_released_eV": {"HSE06": 0.09, "DD-r²SCAN": 0.01, "HISS": 0.31, "r²SCAN": -0.11}, "barrier_on_the_curves_eV": {"HSE06": 0.0, "DD-r²SCAN": 0.03, "HISS": 0.07, "r²SCAN": 0.11}, "Marcus's_barrier_eV": {"HSE06": 0.0, "DD-r²SCAN": 0.03, "HISS": 0.05, "r²SCAN": 0.11}, "emitted_light_eV": {"HISS": 0.18}, "its_width_at_0_K_eV": {"HISS": 0.11}, "absorbed_light_that_frees_the_carrier_eV": {"HSE06": 0.24, "DD-r²SCAN": 0.16, "HISS": 0.45}, "doubts_on_the_cross_section": "The coupling along the line is very weak, as it is where symmetry forbids it, so other vibrations, or a band just past the edge, may carry the capture.", "direct_multiphonon_cross_section_at_300_K_cm²": {"HSE06": 5.6e-20, "DD-r²SCAN": 9e-21, "HISS": 1.5e-20}, "its_range_among_the_hybrids_in_decades": 0.8, "in_HSE06": {"coupling_eV_per_u½Å": 0.0001, "coupling_taken_at": "Ni_Ga(-2)", "Sommerfeld_factor_at_300_K": 0.24, "coefficient_at_300_K_cm³_per_s": 2.7e-12, "cross_section_cm²": {"150 K": 5.8e-20, "450 K": 5e-20}, "its_activation_energy_near_300_K_eV": -0.01}}, "hole_capture": {"reaction": "Ni_Ga(-2) + h⁺ → Ni_Ga(-1)", "centre": "attractive", "energy_released_eV": {"HSE06": 1.26, "DD-r²SCAN": 1.33, "HISS": 1.41, "r²SCAN": 1.07}, "barrier_rests_on_an_extended_curve_in": "HSE06, DD-r²SCAN, HISS and r²SCAN", "barrier_on_the_curves_eV": {"HSE06": 2.09, "DD-r²SCAN": 2.4, "HISS": "over 2.5", "r²SCAN": 1.69}, "Marcus's_barrier_eV": {"HSE06": 2.31, "DD-r²SCAN": "over 2.5", "HISS": "over 2.5", "r²SCAN": 1.76}, "emitted_light_eV": {"HSE06": 1.12, "DD-r²SCAN": 1.19, "HISS": 1.27, "r²SCAN": 0.94}, "its_width_at_0_K_eV": {"HSE06": 0.12, "DD-r²SCAN": 0.12, "HISS": 0.12, "r²SCAN": 0.11}, "absorbed_light_that_frees_the_carrier_eV": {"HISS": 1.54}, "doubts_on_the_cross_section": "In HSE06 the capture releases over three times its relaxation energy, where one vibration gives far too little, and other routes usually take over. The coupling is that of one of several orbitals of nearly the same energy, so the carrier's own may differ. An attractive centre often captures much faster through its hydrogen-like states.", "direct_multiphonon_cross_section_at_300_K_cm²": {"HSE06": "under 1e-24", "DD-r²SCAN": "under 1e-24", "HISS": "under 1e-24", "r²SCAN": "under 1e-24"}, "in_HSE06": {"coupling_eV_per_u½Å": 0.021, "coupling_taken_at": "Ni_Ga(-1)", "Sommerfeld_factor_at_300_K": 8.7}}, "agreement_between_methods": {"the_level_lies": {"in the gap's upper half": "HSE06, DD-r²SCAN and HISS", "outside the gap": "r²SCAN"}, "the_lower_barrier_on_the_curves_is": {"the electron's": "HSE06, DD-r²SCAN, HISS and r²SCAN"}, "the_electron's_capture_is": {"not inverted": "HSE06, DD-r²SCAN and r²SCAN", "inverted": "HISS"}, "the_hole's_capture_is": {"inverted": "HSE06, DD-r²SCAN, HISS and r²SCAN"}, "range_of_λ_among_the_hybrids_as_percent_of_its_mean": 2}, "atoms_in_HSE06": {"orbital_that_takes_the_carrier": "By Löwdin's projections at x = 0.5 and one k-point, which can make like atoms differ, it has 68% on Ni1 (mostly d), 8% on As4 (mostly p) and 7% on As1 (mostly p), and 3% on the half of the atoms that is furthest from the defect.", "bonds_and_near_distances_that_change_most_Å_from_-1_to_-2": ["As2–Ni1 2.396 → 2.346", "As4–Ni1 2.397 → 2.348", "As1–Ni1 2.396 → 2.348", "Ga1–As1 2.444 → 2.413", "As4–Ga3 2.444 → 2.413", "Ga2–As1 2.444 → 2.424"], "columns": "atom | place at x = 0, in Å from the defect's middle | move to x = 1, in Å | moments at x = 0 and 1, in μB | Bader charges likewise", "nearest_atoms": ["Ni1 | 0.00 0.00 0.00 | 0.00 -0.11 0.00 | 1.49 0.92 | 0.49 0.23", "As1 | -1.27 -1.44 1.44 | -0.04 0.03 0.01 | 0.07 0.01 | -0.75 -0.72", "As2 | -1.38 1.39 -1.39 | 0.08 -0.05 0.08 | 0.02 0.01 | -0.83 -0.72", "As3 | 1.44 1.27 1.43 | -0.05 0.00 -0.05 | 0.07 0.02 | -0.75 -0.71", "As4 | 1.44 -1.43 -1.27 | 0.02 0.02 -0.04 | 0.07 0.01 | -0.75 -0.72", "Ga1 | -2.73 -0.09 2.85 | -0.02 -0.02 0.02 | 0.01 0.00 | 0.80 0.80", "Ga2 | -2.73 -2.85 0.09 | 0.00 0.01 0.03 | 0.01 0.01 | 0.81 0.80", "Ga3 | 2.86 -0.09 -2.74 | 0.02 -0.02 -0.02 | 0.01 0.00 | 0.81 0.80"]}, "curves_in_HSE06": {"columns": "x | Q in u½Å | the cell's energy in eV above its own minimum, of Ni_Ga(-1) | of Ni_Ga(-2). Brackets mark a point that the curve leaves out, as one charge's electrons are changing their state there or before it, and a dash one that wasn't obtained.", "points": ["-4.50 | -10.43 | 2.585 | 3.287", "-3.29 | -7.61 | 1.394 | 2.034", "-2.16 | -5.00 | 0.602 | 1.118", "-1.05 | -2.43 | 0.142 | 0.477", "0.00 | 0.00 | 0.000 | 0.115", "0.25 | 0.58 | 0.008 | 0.065", "0.50 | 1.16 | 0.032 | 0.029", "0.75 | 1.74 | 0.072 | 0.007", "1.00 | 2.32 | 0.127 | 0.000", "2.10 | 4.86 | (0.398) | 0.143", "3.25 | 7.52 | – | 0.604", "4.41 | 10.21 | – | 1.398", "5.65 | 13.08 | – | 2.592"]}, "host_crystal": {"primitive_cell_Å": ["2.8340 -2.8341 0.0000", "-2.8340 0.0000 -2.8340", "2.8340 2.8341 0.0000"], "supercell_matrix": [[3, 6, 3], [3, 0, 3], [3, 0, -3]], "nearest_image_Å": 17, "means_over_directions_in_r²SCAN": {"optical_permittivity": 11.67, "static_permittivity": 13.6, "mean_longitudinal_optical_phonon_meV": 36}, "masses_of_one_band_and_valley_in_HSE06": {"electron": {"density_of_states": 0.061, "harmonic_mean": 0.061}, "hole": {"density_of_states": 0.58, "harmonic_mean": 0.13}}}, "notes_on_the_results": {"notes_with_values_in_HSE06_unless_they_name_another_method": ["In r²SCAN the level lies outside the gap, so one of the two charges would give up its carrier to a band.", "In this host bonds that should be equal can come out slightly unequal. "]}, "run_times": ["HSE06 relaxation and search for lower electronic states in our DFT code, 3 runs (216 atoms): 69 to 97 s each on one H200.", "HSE06 in our DFT code: both charges' relaxations, the points of both curves, and the searches for lower electronic states (216 atoms): 697 s on one H200.", "HSE06 relaxation of the perfect supercell, and band edges in the primitive cell, in our DFT code (216 atoms): 17 s on one H200.", "HSE06 electron–phonon couplings with the band edges in our DFT code (216 atoms): 442 s on one H200.", "DD-r²SCAN in our DFT code: both charges' relaxations, the points of both curves, and the searches for lower electronic states (216 atoms): 947 s on one H200.", "DD-r²SCAN relaxation of the perfect supercell, and band edges in the primitive cell, in our DFT code (216 atoms): 18 s on one H200.", "HISS in our DFT code: both charges' relaxations, the points of both curves, and the searches for lower electronic states (216 atoms): 808 s on one H200.", "HISS relaxation of the perfect supercell, and band edges in the primitive cell, in our DFT code (216 atoms): 28 s on one H200.", "r²SCAN in our DFT code: both charges' relaxations, the points of both curves, and the searches for lower electronic states (216 atoms): 3,957 s on 32 vCPUs (Intel Xeon).", "r²SCAN relaxation of the perfect supercell, and band edges in the primitive cell, in our DFT code (216 atoms): 35 s on 32 vCPUs (AMD EPYC)."]}